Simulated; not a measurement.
{"formula": "C24H16CuF6O4", "space_group": "P-1", "property": "band gap", "method": {"name": "HSE06, without phonons or spin–orbit coupling", "program": "dft", "known_error": "In our tests on nine magnetic oxides of copper, HSE06's gap was always wider than the measured one, by 1.4 eV on average."}, "notes": ["The least direct gap is taken within one spin.", "Excitations within a partly filled d shell can absorb light far below this gap.", "Coordinates of k are in the reciprocal axes of the conventional cell.", "The remaining notes are on the crystal's structure and ground state.", "r²SCAN binds monovalent Cu in oxides too weakly against divalent Cu and the metal, by about 0.1 eV for each Cu atom in our test against measurement. So it makes Cu₂O unstable against CuO and Cu, though the real one is stable.", "r²SCAN+rVV10 can choose the wrong magnetic order, or give one to a crystal that really has none."], "caution": "The crystal's structure or ground state is in some doubt; see the notes after the results.", "structure": {"cell": {"a": 6.454, "b": 9.253, "c": 9.309, "alpha": 67.69, "beta": 73.04, "gamma": 86.12}, "sites": [["Cu", "1a", 0, 0, 0], ["H", "2i", 0.1173, 0.8587, 0.6273], ["H", "2i", 0.1752, 0.1444, 0.5427], ["H", "2i", 0.3169, 0.3588, 0.5832], ["H", "2i", 0.3331, 0.6752, 0.794], ["H", "2i", 0.3747, 0.3155, 0.8427], ["H", "2i", 0.4038, 0.2203, 0.1175], ["H", "2i", 0.4367, 0.539, 0.3101], ["H", "2i", 0.4077, 0.6659, 0.5018], ["C", "2i", 0.1215, 0.5278, 0.2049], ["C", "2i", 0.1411, 0.7046, 0.1666], ["C", "2i", 0.2359, 0.9035, 0.664], ["C", "2i", 0.267, 0.0638, 0.6176], ["C", "2i", 0.3029, 0.7618, 0.2046], ["C", "2i", 0.3154, 0.924, 0.1759], ["C", "2i", 0.3559, 0.8002, 0.7582], ["C", "2i", 0.415, 0.1237, 0.6662], ["C", "2i", 0.4586, 0.2961, 0.6115], ["C", "2i", 0.4691, 0.981, 0.2348], ["C", "2i", 0.481, 0.6632, 0.2617], ["C", "2i", 0.5025, 0.8578, 0.8083], ["O", "2i", -0.0005, 0.7788, 0.1], ["O", "2i", 0.2035, 0.027, 0.1008], ["F", "2i", 0.0472, 0.5082, 0.8324], ["F", "2i", 0.0934, 0.44, 0.3638], ["F", "2i", 0.3004, 0.4802, 0.1199]], "relaxed_in": "r²SCAN+rVV10", "starting_structure": "a measured one from the Crystallography Open Database"}, "values": {"band_gap_eV": 3.01, "gap_type": "between opposite spins", "valence_top_at": "Γ", "conduction_bottom_at": "zone-boundary point k = (0, 0.5, 0.5)", "least_direct_gap_eV": 3.07, "least_direct_gap_at": "Γ", "sizes_of_the_largest_moments_within_atomic_spheres_μB": {"Cu": 0.74}}, "ground_state": {"method": "r²SCAN+rVV10", "program": "dft", "energy_above_hull_meV_per_atom": 259, "band_gap_eV": 1.78, "magnetic_order": "ferromagnetic", "kind_of_order_is_decided_in_this_method": false}, "notes_on_the_results": {"notes": ["The valence top is in the minority spin, and the conduction bottom in the other.", "The remaining notes are on the crystal's structure and ground state.", "Its volume ends 8% smaller than in the measured structure from which it began. The calculation leaves out thermal and zero-point expansion.", "The magnetic order is undecided, since the lowest states are too close to rank with confidence."]}, "run_times": {"this_property": ["HSE06 single point with band energies (51 atoms, 18 k-points, bands at 7 k-points, spin-polarised): 99 s on 16 vCPUs (Intel Xeon)."]}}